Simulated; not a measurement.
{"formula": "La2IrAu", "space_group": "P2_1/m", "property": "relaxed structure and formation energy", "method": {"name": "r²SCAN", "program": "our DFT code", "known_error": "On alloys and other crystals with few anions or none in our tests, it missed measured formation enthalpies by 0.05 eV per atom and volumes by 1.5% on average. Its competing phases and elements may have used any of our builds. Put on one zero, their energies agreed within 0.13 meV per atom in nine of ten, but about one magnetic run in fifty ended in another state."}, "notes": ["A learned potential took the relaxation's first steps, and DFT finished it. No distortion of lower symmetry was looked for, except any that an order of spins or orbitals brings, so the crystal may be unstable against one.", "The values with spin–orbit coupling rest on a further run, with no atom moved. All the others leave it out. In our tests on six compounds, our DFT code and VASP differed by 0.01 eV per atom on average in the coupling's effect on the formation energy.", "The hull is built from a list of measured and predicted phases of these elements, in the same method. Most of those were relaxed by a learned potential and then loosely by DFT, which in a few left the potential's cell as it was.", "In our tests the cohesive energies of 22 transition metals missed by 0.4 eV per atom on average, and a compound carries its elements' errors in proportion.", "The states at the Fermi level are averaged over about 0.1 eV.", "A label such as La1 counts that element's sites, in the structure's order.", "The formation energy is relative to double hcp La, fcc Ir and fcc Au."], "caution": "Some of these results are doubtful; see the notes after them.", "values": {"formation_energy_eV_per_atom": -0.875, "energy_above_hull_meV_per_atom": 21, "cohesive_energy_eV_per_atom": 5.48, "band_gap_eV": 0.0, "states_at_fermi_level_per_eV_per_atom": 0.69, "unenhanced_sommerfeld_coefficient_mJ_per_K2_per_mol_of_atoms": 1.63, "density_g_per_cm3": 10.62, "volume_Å3_per_atom": 26.07, "magnetic_order": "none", "formation_energy_with_spin_orbit_eV_per_atom": -0.864, "band_gap_with_spin_orbit_eV": 0.0, "states_at_fermi_level_with_spin_orbit_per_eV_per_atom": 0.65, "dimensions_of_bonding": 3, "is_polar": false, "nearest_neighbours_Å": {"La–Ir": 2.88, "Ir–Au": 3.08}, "neighbours": {"La1": "4 Ir (2 at 2.94, 1 at 3.07 and 1 at 3.68 Å), 3 Au (2 at 3.15 and 1 at 3.24 Å) and 7 La at 3.82 to 3.96 Å", "La2": "3 Ir (2 at 2.88 and 1 at 3.47 Å), 4 Au (2 at 3.13, 1 at 3.28 and 1 at 3.30 Å) and 5 La (1 at 3.82, 2 at 3.87 and 2 at 3.95 Å)", "Ir": "7 La (5 at 2.88 to 3.07 and 2 at 3.47 to 3.68 Å) and 2 Au at 3.08 Å", "Au": "2 Ir at 3.08 Å and 7 La at 3.13 to 3.30 Å"}, "lowest_mixture_of_other_formulas": [{"formula": "LaAu", "space_group": "Cmcm", "share_of_atoms": 0.5, "formation_energy_eV_per_atom": -0.9, "structure_is_from": "the Materials Project"}, {"formula": "LaIr", "space_group": "P6_3/mmc", "share_of_atoms": 0.5, "formation_energy_eV_per_atom": -0.8, "structure_is_from": "Alexandria"}], "energy_above_that_mixture_meV_per_atom": -25}, "structure": {"cell": {"a": 6.307, "b": 4.293, "c": 8.227, "beta": 110.56}, "sites": [["La", "2e", 0.2202, 0.25, 0.4485], ["La", "2e", 0.2281, 0.25, 0.9144], ["Ir", "2e", 0.7, 0.25, 0.2929], ["Au", "2e", 0.6732, 0.25, 0.7917]], "relaxed_in": "r²SCAN", "before_relaxation": {"source": "a calculated one from the Open Quantum Materials Database", "space_group": "P2_1/m", "cell": {"a": 6.163, "b": 4.456, "c": 8.144, "beta": 111.43}, "sites": [["La", "2e", 0.2181, 0.25, 0.4457], ["La", "2e", 0.2377, 0.25, 0.9195], ["Ir", "2e", 0.6908, 0.25, 0.291], ["Au", "2e", 0.6817, 0.25, 0.792]]}}, "notes_on_the_results": {"notes": ["The crystal lies 21 meV per atom above another structure of this formula, one from our own calculations in space group C2/m. That structure has a formation energy of −0.896 eV per atom and 26.1 Å³ per atom, and is listed with 8 atoms in its primitive cell. On its own mesh of k-points, that structure's gap is zero in r²SCAN.", "The relaxed crystal is itself among the listed phases, one from OQMD.", "No lower state came from starting with parallel or opposed spins."]}, "run_times": {"relaxation_and_ground_state": ["The learned potential PET-MAD, first guess at the structure, which DFT may not use (8 atoms): 14 s on 4 vCPUs (AMD EPYC).", "Our DFT code, r²SCAN single point, 11 runs: from 12 s (8 atoms, 168 k-points, light settings) to 83 s (16 atoms, 84 k-points, spin-polarised, light settings) on 4 vCPUs, summing to 6.1 min.", "Our DFT code, r²SCAN relaxation (8 atoms, 200 k-points, 8 steps): 78 s on 4 vCPUs (Intel Xeon 6975P-C).", "Our DFT code, r²SCAN single point with band energies (8 atoms, 240 k-points, bands at 324 k-points): 49 s on 4 vCPUs (Intel Xeon 6975P-C).", "Our DFT code, r²SCAN single point with density of states (8 atoms, 96 k-points, 768-point k-mesh for the density of states): 28 s on 4 vCPUs (Intel Xeon 6975P-C).", "Our DFT code, r²SCAN+SOC single point with density of states (8 atoms, 96 k-points, 768-point k-mesh for the density of states): 5 s on one H100 GPU.", "Together these used 36 vCPU-minutes and 5 s of an H100."]}}